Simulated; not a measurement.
{"formula": "GdSnO", "space_group": "P4/nmm", "property": "relaxed structure and formation energy", "method": {"name": "r²SCAN", "program": "dft", "known_error": "On oxides and halides in our tests, it missed measured formation enthalpies by 0.07 eV per atom and volumes by 1% on average. Its competing phases and elements may have used any of our builds. Put on one zero, their energies agreed within 0.13 meV per atom in nine of ten, but about one magnetic run in fifty ended in another state."}, "notes": ["A learned potential took the relaxation's first steps, and DFT finished it. No distortion of lower symmetry was looked for, except any that an order of spins or orbitals brings, so the crystal may be unstable against one.", "The values with spin–orbit coupling rest on a further run, with no atom moved and the spins started along c. All the others leave it out.", "The hull is built from a list of measured and predicted phases of these elements, in the same method. Most of those were relaxed by a learned potential and then loosely by DFT, which in a few left the potential's cell as it was.", "The states at the Fermi level are averaged over about 0.1 eV.", "Our list of phases has no other structure of this formula, so none was compared.", "Without a U, r²SCAN can turn an insulating oxide or halide with moments into a metal.", "r²SCAN can choose the wrong magnetic order in a metal."], "values": {"formation_energy_eV_per_atom": -2.305, "energy_above_hull_meV_per_atom": 0, "cohesive_energy_eV_per_atom": 5.68, "band_gap_eV": 0.0, "states_at_fermi_level_per_eV_per_atom": 0.19, "unenhanced_sommerfeld_coefficient_mJ_per_K2_per_mol_of_atoms": 0.44, "density_g_per_cm3": 7.74, "volume_Å3_per_atom": 20.89, "magnetic_order": "antiferromagnetic", "kind_of_order_is_decided_in_this_method": true, "net_moment_μB_per_formula_unit": 0.0, "formation_energy_with_spin_orbit_eV_per_atom": -2.307, "band_gap_with_spin_orbit_eV": 0.0, "states_at_fermi_level_with_spin_orbit_per_eV_per_atom": 0.2, "dimensions_of_bonding": 3, "is_polar": false, "nearest_neighbours_Å": {"Gd–O": 2.27, "Sn–Sn": 3.07}, "neighbours": {"Gd": "4 O at 2.27 Å, 5 Sn (1 at 3.47 and 4 at 3.60 Å) and 4 Gd at 3.57 Å", "Sn": "4 Sn at 3.07 Å and 5 Gd (1 at 3.47 and 4 at 3.60 Å)", "O": "4 Gd at 2.27 Å [OGd₄ tetrahedron, angles 104 to 122°]"}, "lowest_mixture_of_other_formulas": [{"formula": "Gd2O3", "space_group": "Ia-3", "share_of_atoms": 0.556, "formation_energy_eV_per_atom": -3.722, "structure_is_from": "the Materials Project"}, {"formula": "Gd2Sn5", "space_group": "Pmmn", "share_of_atoms": 0.389, "formation_energy_eV_per_atom": -0.533, "structure_is_by_analogy": true}, {"formula": "Sn", "share_of_atoms": 0.056}], "energy_above_that_mixture_meV_per_atom": -31}, "structure": {"origin_choice": 2, "cell": {"a": 3.979, "c": 7.918}, "sites": [["Gd", "2c", 0.25, 0.25, 0.1391], ["Sn", "2c", 0.25, 0.25, 0.5768], ["O", "2a", 0.75, 0.25, 0]], "relaxed_in": "r²SCAN", "before_relaxation": {"source": "a guess, made by putting other elements into another crystal's structure, and relaxing or resizing it with learned potentials", "space_group": "P4/nmm", "origin_choice": 2, "cell": {"a": 3.974, "c": 7.883}, "sites": [["Gd", "2c", 0.25, 0.25, 0.1406], ["Sn", "2c", 0.25, 0.25, 0.5781], ["O", "2a", 0.75, 0.25, 0]]}}, "notes_on_the_results": {"notes": ["Through its 4 O, Gd shares edges with 4 Gd, and corners with 4 Gd (Gd–O–Gd 122°). That count leaves out Sn.", "The formation energy is relative to ferromagnetic hcp Gd, grey Sn and O₂ molecules.", "The relaxed crystal is itself among the listed phases, one built by analogy with a form of AcSnO."]}, "run_times": {"relaxation_and_ground_state": ["The learned potential PET-OMat, first guess at the structure, which DFT may not use (6 atoms): 8 s on 4 vCPUs (Intel Xeon).", "r²SCAN single point, 11 runs (spin-polarised): from 7 s (6 atoms, 294 k-points, light settings) to 35 s (6 atoms, 810 k-points) on 4 vCPUs, summing to 3.2 min.", "r²SCAN single point (12 atoms, 192 k-points, spin-polarised, light settings): 10 s on 16 vCPUs (AMD EPYC).", "r²SCAN relaxation (6 atoms, 294 k-points, spin-polarised, 5 steps): 8 s on 16 vCPUs (AMD EPYC).", "r²SCAN single point with band energies (6 atoms, 810 k-points, bands at 178 k-points, spin-polarised): 18 s on 16 vCPUs (AMD EPYC).", "r²SCAN single point with density of states (6 atoms, 144 k-points, 1,152-point k-mesh for the density of states, spin-polarised): 36 s on 4 vCPUs (AMD EPYC).", "r²SCAN+SOC single point with density of states (6 atoms, 144 k-points, 1,152-point k-mesh for the density of states): 55 s on 16 vCPUs (AMD EPYC).", "Together these used 40 vCPU-minutes."]}}